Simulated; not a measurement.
{"formula": "Ba3Ga4", "space_group": "Immm", "property": "magnetic ground state among collinear orders", "method": {"name": "r²SCAN", "program": "dft", "known_error": "On metals with no moment on V to Ni or in an f shell in our tests, it told rightly whether a magnet has a net moment or is an antiferromagnet in 4 of 7, gave moments to 7 of 18 that have no magnetic order, and made weak magnets' moments several times too large. Its competing phases and elements may have used any of our builds. Put on one zero, their energies agreed within 0.13 meV per atom in nine of ten, but about one magnetic run in fifty ended in another state."}, "notes": ["The polarisation is averaged over about 0.1 eV."], "caution": "Some of these results are doubtful; see the notes after them.", "values": {"magnetic_order": "ferromagnetic", "kind_of_order_is_decided_in_this_method": false, "net_moment_μB_per_formula_unit": 0.3, "magnetisation_T": 0.015, "spin_polarisation_at_fermi_level_percent": 9, "list_of_orders": [{"order": "parallel spins", "energy_meV_per_magnetic_atom": 0}, {"order": "no moments", "energy_meV_per_magnetic_atom": 1.9}]}, "structure": {"cell": {"a": 4.458, "b": 5.116, "c": 20.091}, "sites": [["Ba", "2a", 0, 0, 0], ["Ba", "4j", 0.5, 0, 0.1822], ["Ga", "4i", 0, 0, 0.4351], ["Ga", "4j", 0.5, 0, 0.3716]], "relaxed_in": "r²SCAN", "starting_structure": "a calculated one from the Alexandria database"}, "ground_state": {"method": "r²SCAN", "program": "dft", "energy_above_hull_meV_per_atom": 31}, "notes_on_the_results": {"notes": ["By their coarse meshes of k-points, the list's energies can be several meV off.", "The magnetic order is undecided, since the lowest states are too close to rank with confidence. The values are for one of them. The moment lies between the atoms. DFT often gives a metal weak moments that the real one lacks, so this one's may not be real.", "No state is clearly lower than this one, of those found from seven collinear starts. The list's distances and energies, per magnetic atom, are from rougher runs with fewer k-points, on the structure relaxed from parallel spins. With the full k-points, and relaxed only where that promised a gain, the best other state lies 0.2 meV per magnetic atom higher. Most of the moment lies outside the spheres of the atoms that count as magnetic, so these energies aren't couplings between those atoms' spins. One rougher run, whose opposed spins are slight within the atomic spheres, ended 1.3 meV per magnetic atom below parallel spins, and isn't counted among the other states. The atoms that count as magnetic here are 2/3 of the Ba and half of the Ga."]}}